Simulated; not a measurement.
{"formula": "BaTiO3", "space_group": "P4mm", "property": "a dopant's or impurity's charge states, levels and formation energy", "of": {"defect": "Ta on Ba's site"}, "series": ["Guests on Ba's site in BaTiO3 (P4mm)", "Ta on Ba's site in different crystals"], "results": {"r²SCAN": {"method": {"name": "r²SCAN supercell at one k-point, searched from several starting structures in PBEsol, corrected for its size, and set against HSE06's band edges, with the energies of the states that are stable or nearly so from a larger supercell of 130 atoms", "program": "VASP 6.6.1 for the supercells and the alignment of the band edges, and our DFT code for the host's permittivities, gap in HSE06 and competing phases, with our own scripts for the search, the relaxations and the size correction", "known_error": "As it's run here, against 33 measured levels of 4d and 5d metals on a site (21 in Si or Ge), this method was 0.18 eV off on average, or 14% of the gap (35% at worst), and mostly too high, where guessing mid-gap is 26% off. Any that it didn't find in the gap (5) count as at its edge. That passed our mark. The tests of the method as it's run here weren't blind: the calculation, and our rules for which values count, were refined after results on those cases had been seen, though nothing was fitted to them. Formation energies were checked only for 8 interstitial 3d metals in Si, and were 0.43 eV (16%) from measured ones on average, and mostly too low.", "formation_energies": "They are VASP's, all lowered by 0.16 eV, which is our DFT code's difference from it on single points at a charge of +3, each with its own elements. That is because VASP's PAW files here are lighter."}, "values": {"host_band_gap_in_HSE06_eV": 3.31, "stable_charges": [3, 2, 1], "further_charges_may_be_stable": true, "transition_levels": [{"charges": "+3/+2", "rests_on": "the carrier's orbital in the distorted cell without it, which avoids self-interaction", "above_valence_band_eV": 3.18, "below_conduction_band_eV": 0.12, "kind": "electron localised at the defect"}, {"charges": "+2/+1", "above_valence_band_eV": null, "below_conduction_band_eV": null}], "formation_energy_with_fermi_level_at_valence_band_top_eV": {"+3": -6.56, "+2": -3.38, "+1": null}, "formation_energy_with_fermi_level_in_mid_gap_eV": -1.6, "growth_for_these_energies": {"favours_the_defect": "most", "chemical_potentials_from_elements_at_0_K_eV": {"Ta": -0.71, "Ba": -2.29}, "in_equilibrium_with": ["solid Ba₂Ti₁₃O₂₂ from the Materials Project", "solid Ba₃Ti₂TaO₉ (structure by analogy)", "solid Ba₂Ti₆O₁₃ from the Materials Project"]}, "unpaired_electrons": {"+3": 0, "+2": 1}}, "bader_charges": {"method": "Bader's partition of r²SCAN's density in our DFT code, on VASP's structures and spins, in units of e. They are usually much smaller than formal charges.", "by_the_cell's_charge": {"+3": {"guest": 2.97, "atom_that_it_replaces": 1.57, "nearest_neighbours": [{"element": "O", "count": 6, "mean_charge": -1.27, "in_the_perfect_crystal": -1.29}]}}}, "second_code": {"method": "Our DFT code repeated the stable states in r²SCAN as single points on VASP's structures and spins, with its own PAW files and its own energies of the elements. It then searched each for a lower electronic state, with the spin free and the atoms held. The structures, the band edges, any change in a larger supercell and any hydrogen-like estimate are taken from the first calculation, so those aren't checked. For a localised carrier only the closed shell at its structure was repeated, since its energy is taken from that.", "levels_above_valence_band": {"(+3/+2)": {"VASP_eV": 3.18, "dft_eV": 3.21, "difference_as_percent_of_the_gap": 0.8}}, "formation_energy_from_the_elements_in_mid_gap": {"dft_eV": -0.02, "difference_as_percent": -113.4}, "search_by_charge": {"+3": "It found no state more than 0.05 eV lower."}}}, "HSE06": {"method": {"name": "HSE06 supercell at one k-point, with the atoms relaxed from where r²SCAN left them after a search in PBEsol, and corrected for its size, with r²SCAN's changes of energy in a larger supercell of 130 atoms", "program": "Our DFT code, after the semilocal runs in VASP 6.6.1, with our own scripts for the search, the relaxations and the size correction", "known_error": "As it's run here, against 33 measured levels of 4d and 5d metals on a site (21 in Si or Ge), this method was 0.12 eV off on average, or 10% of the gap (32% at worst), and mostly too high, where guessing mid-gap is 26% off. Any that it didn't find in the gap (6) count as at its edge. That passed our mark. The tests of the method as it's run here weren't blind: the calculation, and our rules for which values count, were refined after results on those cases had been seen, though nothing was fitted to them."}, "values": {"host_band_gap_eV": 3.35, "stable_charges": null, "transition_levels": [{"charges": "+3/+2", "above_valence_band_eV": 3.08, "below_conduction_band_eV": 0.27}, {"charges": "+2/+1", "above_valence_band_eV": null, "below_conduction_band_eV": null}, {"charges": "+1/0", "above_valence_band_eV": null, "below_conduction_band_eV": null}], "capture_of_a_carrier": {"charge_before": 2, "captures": "hole", "zero_phonon_line_eV": 3.08, "relaxation_energy_eV": 1.07, "mean_phonon_energy_meV": 80, "huang_rhys_factor": 13.4, "classical_barrier_to_nonradiative_capture_eV": 0.93, "emission_peak_if_radiative_eV": 2.0, "emission_width_at_300_K_eV": 0.72}}}, "DD-RSH-CAM": {"method": {"name": "DD-RSH-CAM supercell at one k-point, with the atoms relaxed from where r²SCAN left them after a search in PBEsol, and corrected for its size, with r²SCAN's changes of energy in a larger supercell of 130 atoms", "program": "Our DFT code, after the semilocal runs in VASP 6.6.1, with our own scripts for the search, the relaxations and the size correction", "known_error": "As it's run here, against 31 measured levels of 4d and 5d metals on a site (21 in Si or Ge), this method was 0.17 eV off on average, or 13% of the gap (32% at worst), and mostly too high, where guessing mid-gap is 25% off. Any that it didn't find in the gap (6) count as at its edge. That passed our mark. It gave no value for 2 more. The tests of the method as it's run here weren't blind: the calculation, and our rules for which values count, were refined after results on those cases had been seen, though nothing was fitted to them."}, "values": {"host_band_gap_eV": 4.31, "stable_charges": null, "transition_levels": [{"charges": "+3/+2", "above_valence_band_eV": 3.38, "below_conduction_band_eV": 0.93}, {"charges": "+2/+1", "above_valence_band_eV": null, "below_conduction_band_eV": null}, {"charges": "+1/0", "above_valence_band_eV": null, "below_conduction_band_eV": null}], "capture_of_a_carrier": {"charge_before": 2, "captures": "hole", "zero_phonon_line_eV": 3.38, "relaxation_energy_eV": 1.28, "mean_phonon_energy_meV": 80, "huang_rhys_factor": 16.0, "classical_barrier_to_nonradiative_capture_eV": 0.87, "emission_peak_if_radiative_eV": 2.1, "emission_width_at_300_K_eV": 0.79}}}}, "formation_energy_from_the_elements_in_mid_gap": {"about": "The guest comes from its element at 0 K, and any atom that it replaces returns to its own, so no compound limits their chemical potentials. The Fermi level is in the middle of HSE06's gap, and each method has its own lowest charge there. The elements have r²SCAN's structures and magnetic orders in each method, but for weak moments and moves worth under 0.05 eV, and any change that r²SCAN found in a larger supercell is added in each. Unless it's noted otherwise, the r²SCAN and rev-vdW-DF2 values are VASP's, shifted by our DFT code's difference from it on single points in r²SCAN. The HSE06 value comes from the same code and supercells as its levels, with no dispersion forces. The rev-vdW-DF2 value comes from single points in VASP on r²SCAN's structures and spins, at each charge within 0.5 eV of the lowest in r²SCAN. HSE06's and rev-vdW-DF2's formation energies haven't been checked against measurements. HSE06's value rests on elemental Ta, and a hybrid is poorly suited to a metal with partly filled d bands.", "r²SCAN": {"program": "VASP, shifted towards our DFT code", "charge": 3, "energy_eV": -0.02}, "HSE06": {"program": "our DFT code", "charge": 3, "energy_eV": -0.27, "by_charge_with_fermi_level_at_valence_band_top_eV": {"+3": -5.29, "+2": -2.22}}, "rev-vdW-DF2": {"program": "VASP, shifted towards our DFT code", "charge": 3, "energy_eV": 0.45}, "agreement": {"on_the_sign": "they disagree", "spread_eV": 0.72, "spread_as_percent_of_the_mean_size": 292}}, "explaining_quantities": {"about": "These are for the first supercell, and the charges that came out stable, except those whose energy is only an estimate. Each functional relaxes from the last one's structure, and stops once it's predicted to gain under 8 meV more (16 in r²SCAN, after its first step), so distances may be a few hundredths of an Å off its own minimum, or still the last one's. One k-point can split bonds that should be equal, by as much as 6% for a soft centre in a narrow gap, and so a splitting of that size doesn't show a real distortion. A guest's move off its site may be false too. Orbitals are Kohn–Sham ones at the supercell's one k-point, which misses the band edges, and count from that functional's own valence-band top with no correction for the cell's charge, so they aren't transition levels. The nearest atoms needn't all be bonded.", "host_band_edges_on_r²SCAN's_structure_with_the_mean_potentials_aligned": {"r²SCAN": {"valence_band_top_eV": 0.0, "conduction_band_bottom_eV": 2.18}, "HSE06": {"valence_band_top_eV": -0.72, "conduction_band_bottom_eV": 2.58}}, "r²SCAN": {"moments_and_shares": "within VASP's atomic spheres", "nearest_atoms_of_the_replaced_atom_Å": {"O": [2.8, 2.8, 2.81, 2.81, 2.81, 2.81, 2.81, 2.81, 2.91, 2.91, 2.92, 2.92]}, "by_charge": {"+3": {"nearest_atoms_Å": {"O": [1.91, 2.04, 2.06, 2.07, 2.07, 2.16, 3.23, 3.27], "Ti": [3.04, 3.05, 3.34, 3.39]}, "guest_off_its_site_Å": 0.96, "largest_move_of_a_host_atom_Å": 0.79, "the_cell's_moment_μB": 0, "highest_filled_orbital": {"eV": -0.39, "percent_on_the_guest": 0}, "lowest_empty_orbital": {"eV": 2.59, "percent_on_the_guest": 0}}, "+2": {"nearest_atoms_Å": {"O": [1.92, 1.98, 2.06, 2.07, 2.1, 2.19, 3.25, 3.3], "Ti": [3.0, 3.04, 3.33, 3.39]}, "guest_off_its_site_Å": 0.98, "largest_move_of_a_host_atom_Å": 0.84, "percent_of_the_trapped_carrier_on_the_guest": 1}}}, "HSE06": {"moments_and_shares": "Hirshfeld's and Voronoi's, in our DFT code", "nearest_atoms_of_the_replaced_atom_Å": {"O": [2.78, 2.79, 2.79, 2.79, 2.81, 2.81, 2.82, 2.82, 2.93, 2.93, 2.93, 2.94]}, "by_charge": {"+3": {"is_settled": false, "nearest_atoms_Å": {"O": [1.89, 2.01, 2.03, 2.03, 2.09, 2.17, 3.27, 3.3], "Ti": [3.04, 3.05, 3.34, 3.4]}, "guest_off_its_site_Å": 0.98, "largest_move_of_a_host_atom_Å": 0.79, "the_cell's_moment_μB": 0, "highest_filled_orbital": {"eV": -0.49, "percent_on_the_guest": 0}, "lowest_empty_orbital": {"eV": 3.88, "percent_on_the_guest": 0}}, "+2": {"is_settled": false, "nearest_atoms_Å": {"O": [1.91, 1.96, 2.03, 2.05, 2.08, 2.22, 3.28, 3.35], "Ti": [3.0, 3.05, 3.34, 3.39]}, "guest_off_its_site_Å": 0.99, "largest_move_of_a_host_atom_Å": 0.87, "the_cell's_moment_μB": 1, "moment_on_the_guest_μB": 0.01, "highest_filled_orbital": {"eV": 2.12, "percent_on_the_guest": 1}, "lowest_empty_orbital": {"eV": 3.99, "percent_on_the_guest": 1}}}}, "DD-RSH-CAM": {"moments_and_shares": "Hirshfeld's and Voronoi's, in our DFT code", "nearest_atoms_of_the_replaced_atom_Å": {"O": [2.78, 2.79, 2.79, 2.79, 2.81, 2.81, 2.82, 2.82, 2.93, 2.93, 2.93, 2.94]}, "by_charge": {"+3": {"is_settled": false, "nearest_atoms_Å": {"O": [1.89, 2.0, 2.02, 2.02, 2.09, 2.18, 3.27, 3.31], "Ti": [3.04, 3.06, 3.34, 3.4]}, "guest_off_its_site_Å": 0.98, "largest_move_of_a_host_atom_Å": 0.79, "the_cell's_moment_μB": 0, "highest_filled_orbital": {"eV": -0.48, "percent_on_the_guest": 0}, "lowest_empty_orbital": {"eV": 4.87, "percent_on_the_guest": 2}}, "+2": {"is_settled": false, "nearest_atoms_Å": {"O": [1.9, 1.95, 2.02, 2.05, 2.07, 2.23, 3.28, 3.36], "Ti": [2.99, 3.05, 3.33, 3.39]}, "guest_off_its_site_Å": 0.99, "largest_move_of_a_host_atom_Å": 0.87, "the_cell's_moment_μB": 1, "moment_on_the_guest_μB": 0.01, "highest_filled_orbital": {"eV": 1.55, "percent_on_the_guest": 1}, "lowest_empty_orbital": {"eV": 4.97, "percent_on_the_guest": 4}}}}}, "structure": {"host": {"relaxed_in": "r²SCAN", "relaxed_by": "our DFT code", "cell": {"a": 3.972, "c": 4.113}, "sites": [["Ba", "1a", 0, 0, 0], ["Ti", "1b", 0.5, 0.5, 0.4818], ["O", "1b", 0.5, 0.5, 0.0394], ["O", "2c", 0.5, 0, 0.5223]], "starting_structure": "a measured one from the Crystallography Open Database"}, "defect_in_r²SCAN": {"supercell_vectors_Å": [[-3.972, -7.944, -4.113], [3.972, -7.944, 4.113], [-7.944, 3.972, 4.113]], "the_16_nearest_atoms_from_the_guest_by_charge_Å": {"+3": [["O", -1.5, -0.01, -1.18], ["O", 0.26, 1.76, -1.01], ["O", 1.93, -0.02, -0.71], ["O", 0.25, -1.8, -0.99], ["O", -1.11, 1.36, 1.1], ["O", -1.21, -1.46, 1.04], ["Ti", -1.72, 2.08, -1.39], ["Ti", -1.69, -2.14, -1.37], ["O", 2.31, 1.99, 1.05], ["O", 2.31, -2.05, 1.05], ["Ti", 2.4, 1.99, -1.2], ["Ti", 2.41, -2.05, -1.21], ["Ba", 0.39, 0.01, -3.4], ["O", -1.61, -0.04, 3.3], ["Ba", -3.61, 0.01, 0.91], ["Ti", -1.54, -1.83, 2.9]], "+2": [["O", -1.48, -0.04, -1.22], ["O", -1.06, 1.3, 1.05], ["O", 0.3, 1.75, -1.05], ["O", 1.95, -0.04, -0.7], ["O", 0.27, -1.83, -0.99], ["O", -1.22, -1.5, 1.03], ["Ti", -1.7, 2.06, -1.37], ["Ti", -1.67, -2.16, -1.35], ["O", 2.36, 1.99, 1.03], ["O", 2.32, -2.08, 1.07], ["Ti", 2.41, 1.98, -1.17], ["Ti", 2.41, -2.06, -1.19], ["Ba", 0.41, -0.01, -3.39], ["O", -1.61, -0.05, 3.29], ["Ba", -3.6, -0.01, 0.93], ["O", 0.5, 1.99, 3.15]]}}}, "notes": {"on all the methods": ["By its imaginary polar vibration the perfect crystal would distort at 0 K, and these numbers are for the undistorted form.", "Charges from +3 to +1 were calculated, in a supercell of 60 atoms whose images lie 9.8 Å apart. There, at one mean-value k-point, away from Γ, VASP relaxed 26 defect structures with PBEsol, and then, with r²SCAN, the best at each charge that the defect held. A relaxation stops, often at its first step in the second functional, once it is predicted to gain under 4 meV more in the first or 8 meV in the second (16 after its first step), and that gain is counted. One that runs out of steps may have up to 50 meV left. The size correction (after Kumagai and Oba) uses a static permittivity taken as 21 to over 200 by axis. In our DFT code's perturbation theory with r²SCAN a polar vibration is imaginary, at 130i cm⁻¹, so the crystal has no static permittivity of its own, and that vibration is taken as real and very soft. Of the structures in PBEsol, 12 began from random distortions, at a charge of +3. Where PBEsol left other forms near the best there, the lowest few were relaxed in r²SCAN too. That stage, with its finds carried to nearby charges, lowered the first supercell's own state by 0.31 eV at +3.", "Only the nearest neighbours are listed, so longer bonds may be left out.", "Every value leaves out spin–orbit coupling, which in r²SCAN hardly changes the host's gap. It is strong in the 5d shell of Ta, so any level or spin that involves that shell is less sure.", "The host was relaxed with its symmetry kept. On a coarser k-mesh that both codes took, VASP's gap with the supercell's PAW files differs from our DFT code's in HSE06 by −0.095 eV (−2.9%), and in DD-RSH-CAM by −0.104 eV (−2.4%). The conduction-band bottom is set by our DFT code's gap, so depths below it from VASP's cells would change by as much against VASP's own.", "DD-RSH-CAM's share of exact exchange comes from the electronic permittivity in r²SCAN, and wasn't made self-consistent. Fitted to the screening in the random-phase approximation on r²SCAN's bands, its inverse range is 1.45 Å⁻¹.", "The search can still miss a lower structure. In 91 settled defects of a random sample, twelve further random starting structures at each charge that they held lowered the least energy at some Fermi level by over 0.1 eV in 11, in r²SCAN's first supercell. The median of those falls was 0.4 eV (17% of the gap), and the largest 1.9 eV. Counting unstable charges too, 27 of 424 states fell by over 0.1 eV. This record's values include no such further random structures.", "At a charge of +3, the stage with random starts replaced the search's earlier state, for a gain of under 0.5 eV. That earlier state didn't go on to any larger supercell or hybrid, where it could be the lower. ", "To scale any error here, 0.1 eV is 3% of this crystal's gap in HSE06. The tests and other runs of ours that the methods' notes cite mostly used earlier builds of the programs."], "on r²SCAN": ["Aligned by the mean electrostatic potential, HSE06's valence-band top lies 0.73 eV below r²SCAN's, and its conduction-band bottom 0.40 eV above r²SCAN's, whose gap is 2.18 eV with the supercell's settings. Unless it is said below, a deep level stays put while those edges move, so its depth changes by that edge's shift.", "With r²SCAN, VASP also relaxed the states that are stable or nearly so in a larger supercell, of 130 atoms whose images lie 12.6 Å apart, and corrected them likewise. That changed their energies by +0.06 eV at +3 and +0.02 eV at +2 with the electron trapped. The results include those changes, while the structures are the first cell's. Any other charge takes the change of the nearest one that was repeated without a trapped carrier. Counting from the valence-band top, the first cell alone gave (+3/+2) at 3.23 eV; (+2/+1) not settled; (+1/0) not settled.", "At the level (+3/+2) the electron is localised on a single Ti (one with 6 O neighbours). Its energy is taken from the orbital that it fills, in the distorted cell with that orbital empty, since r²SCAN would spread it out, and moves with the conduction-band bottom from r²SCAN to HSE06. The level (+2/+1) isn't given: a further electron may well be held like the one before it, but this method can't show how deeply. It isn't known whether the defect can turn negative.", "At a charge of +3, it has 6 O at 1.91 to 2.16 Å, where Ba had 12 O at 2.79 to 2.93 Å (of which 6 O are now 3.23 to 3.86 Å away), and lies 1.0 Å off the site, and 2 O atoms have moved 0.7 to 0.8 Å towards the defect's site. At a charge of +2 the defect has the localised electron. 76% of its orbital is on one Ti. The Ti's 6 bonds to O, of 1.86 to 2.26 Å, change by between −0.06 and +0.13 Å.", "Where Ta has a partly filled d or f shell, its levels are less sure, since r²SCAN misplaces such a shell.", "These further numbers aren't settled. The distortion that traps the electron costs 0.74 eV, so that its light would peak at 2.44 eV.", "Whether a charge more negative than +1 is stable isn't known, since that turns on an energy that this method can't give.", "These numbers aren't settled, and are only for information. With the Fermi level at the valence-band top, the formation energy came out at −0.08 eV or less at a charge of +1 and 3.23 eV or less at 0. A bound isn't a run's energy, but that of the next charge with a weakly bound carrier added.", "O₂ is taken as no richer than at 1000 K and 1 bar, and all else is at 0 K. With the Fermi level less than 2.19 eV above the valence-band top its energy is below zero, so it would form until it had pushed the Fermi level back.", "In such a compound of Ti, HSE06's gap may be too wide as well as too narrow, and the levels' depths err with it. The edges' error also passes into the formation energies of charged states, and of those with a shallow or localised carrier.", "The chemical potentials rest on energies at 0 K in r²SCAN, by our DFT code, of the elements, the host and any competing phases, each relaxed within its symmetry and searched for lower magnetic states in small cells. Those phases were picked from lists of known and predicted crystals by earlier calculations and learned potentials' estimates, so one may have been missed. Unmeasured cells that seem to be only the host with a little of the guest weren't counted.", "The potentials depend on a compound of which our lists have no measured structure. If it isn't really so stable, the defect would usually cost less."], "on HSE06": ["Our DFT code then relaxed the perfect cell and two of the defect's structures in HSE06, on the same lattice. The perfect cell's atoms moved by up to 0.03 Å, which gained 0.16 eV, and the defect's structures were given the same moves beforehand. The valence-band top and the gap of 3.35 eV are HSE06's by our DFT code for the crystal's own cell, whose atoms were relaxed likewise, but on a k-mesh and with its symmetry kept. That widened the gap by 0.04 eV.", "At each structure's end our DFT code searched for a lower electronic state, with the net spin free. The atoms were held in that search, so it can miss a state that is lower only once they have moved. For the states that count it found none more than 0.03 eV lower.", "With r²SCAN, VASP also relaxed the states that are stable or nearly so in a larger supercell, of 130 atoms whose images lie 12.6 Å apart, and corrected them likewise. That changed their energies by +0.06 eV at +3 and +0.02 eV at +2. HSE06 wasn't run in that cell, and its energies at those charges are given the same changes. Any other charge takes the change of the nearest one that was repeated without a trapped carrier. Where its own electron is spread and not trapped, that state takes the change of the one without it.", "As the Fermi level rises through the gap, the defect's charge seems to go from +3 to +2, then +1, then 0. (+3/+2) lies 3.08 eV above the valence-band top and 0.27 eV below the conduction-band bottom. (+2/+1) isn't settled: at a charge of +1, a further electron may well be held like the one before it, but this method can't show by how much. (+1/0) isn't settled: at a charge of +1, a further electron may well be held like the one before it, but this method can't show by how much. It isn't known whether the defect can turn negative.", "Counting from the valence-band top, the study from r²SCAN's energies, in HSE06's gap of 3.31 eV on r²SCAN's structure, has (+3/+2) at 3.18 eV; (+2/+1) not settled; (+1/0) not settled. That study's energy at a charge of +2 isn't plain r²SCAN's, whose self-interaction tends to spread a carrier. The trapped electron's energy is taken from its orbital, as calculated in the same structure without that carrier. Not all of that study's levels are settled.", "At a charge of +3, it has 6 O at 1.89 to 2.17 Å, where Ba had 12 O at 2.78 to 2.94 Å (of which 6 O are now 3.27 to 3.91 Å away), and lies 1.0 Å off the site, and 3 O atoms have moved 0.6 to 0.8 Å towards the defect's site. At a charge of +2, with one unpaired electron and 81% of the atoms' spin on one Ti, it has 6 O at 1.91 to 2.22 Å, where Ba had 12 O at 2.78 to 2.94 Å (of which 6 O are now 3.28 to 3.92 Å away), and lies 1.0 Å off the site, and one O atom has moved 0.9 Å towards the defect's site.", "The defect's own relaxation in HSE06 gained 0.10 eV at +3 and 0.11 eV at +2.", "At a charge of +2 the defect can capture a hole from the valence-band top, which frees 3.08 eV. The atoms then move, by 2.1 amu^½ Å in mass-weighted distance, and give 1.07 eV to phonons, so the emission peaks at 2.00 eV. Of that relaxation, 0.34 eV is the correction for the cell's size, mostly for the ions' polarisation beyond it. The motion and its forces are only those within the cell. By the forces that set off that motion, the phonons' mean energy is 80 meV, and so the Huang–Rhys factor is 13. That makes the band 0.69 eV wide at half its height in the cold, and 0.72 eV at 300 K. The two states' parabolas cross 0.93 eV up, which is the classical barrier to capture without light. Any error in HSE06's gap passes into these energies. Stiff modes rule the phonons' mean energy, so the Huang–Rhys factor is a lower bound. This isn't the light of a transition within Ta's own d or f shells, which wasn't calculated. This hybrid's light, as it's calculated here, wasn't checked against measurement.", "Where Ta has a partly filled d or f shell, its levels are less sure, since its starting structures and spins come from semilocal functionals, and a hybrid too can misplace such a shell.", "In such a compound of Ti, HSE06's gap may be too wide as well as too narrow, and the levels' depths err with it."], "on DD-RSH-CAM": ["Our DFT code then relaxed the perfect cell and two of the defect's structures in DD-RSH-CAM, on the same lattice. The perfect cell's atoms moved by up to 0.04 Å, which gained 0.24 eV, and the defect's structures were given the same moves beforehand. The valence-band top and the gap of 4.31 eV are DD-RSH-CAM's by our DFT code for the crystal's own cell, whose atoms were relaxed likewise, but on a k-mesh and with its symmetry kept. That widened the gap by 0.05 eV. DD-RSH-CAM's share of exact exchange falls from 100% at short range to 18% at long range, which is the inverse of the crystal's electronic permittivity, and is half way between at 0.3 Å. Where a band edge is made of d levels whose shell isn't full, DD-RSH-CAM's gap can be far too wide: by 1 to 3 eV in the monoxides from MnO to NiO (Liu et al., 2020, J. Phys.: Condens. Matter 32, 015502). In our tests it is 0.7 eV too wide in TiO₂, whose shell is empty, and in LiCoO₂, whose cobalt has no moment, it is 6.5 eV where HSE06 gives 4.2.", "At each structure's end our DFT code searched for a lower electronic state, with the net spin free. The atoms were held in that search, so it can miss a state that is lower only once they have moved. For the states that count it found none more than 0.03 eV lower.", "With r²SCAN, VASP also relaxed the states that are stable or nearly so in a larger supercell, of 130 atoms whose images lie 12.6 Å apart, and corrected them likewise. That changed their energies by +0.06 eV at +3 and +0.02 eV at +2. DD-RSH-CAM wasn't run in that cell, and its energies at those charges are given the same changes. Any other charge takes the change of the nearest one that was repeated without a trapped carrier. Where its own electron is spread and not trapped, that state takes the change of the one without it.", "As the Fermi level rises through the gap, the defect's charge seems to go from +3 to +2, then +1, then 0. (+3/+2) lies 3.38 eV above the valence-band top and 0.93 eV below the conduction-band bottom. (+2/+1) isn't settled: at a charge of +1, a further electron may well be held like the one before it, but this method can't show by how much. (+1/0) isn't settled: at a charge of +1, a further electron may well be held like the one before it, but this method can't show by how much. It isn't known whether the defect can turn negative.", "Counting from the valence-band top, the study from r²SCAN's energies, in HSE06's gap of 3.3 eV, has (+3/+2) at 3.18 eV; (+2/+1) not settled; (+1/0) not settled. That puts (+3/+2) 0.12 eV below HSE06's conduction-band bottom. That study's energy at a charge of +2 isn't plain r²SCAN's, whose self-interaction tends to spread a carrier. The trapped electron's energy is taken from its orbital, as calculated in the same structure without that carrier. Not all of that study's levels are settled.", "At a charge of +3, it has 6 O at 1.89 to 2.18 Å, where Ba had 12 O at 2.77 to 2.95 Å (of which 6 O are now 3.27 to 3.91 Å away), and lies 1.0 Å off the site, and 3 O atoms have moved 0.6 to 0.8 Å towards the defect's site. At a charge of +2, with one unpaired electron and 84% of the atoms' spin on one Ti, it has 6 O at 1.90 to 2.23 Å, where Ba had 12 O at 2.77 to 2.95 Å (of which 6 O are now 3.28 to 3.92 Å away), and lies 1.0 Å off the site, and one O atom has moved 0.9 Å towards the defect's site.", "The defect's own relaxation in DD-RSH-CAM gained 0.20 eV at +3 and 0.22 eV at +2.", "At a charge of +2 the defect can capture a hole from the valence-band top, which frees 3.38 eV. The atoms then move, by 2.3 amu^½ Å in mass-weighted distance, and give 1.28 eV to phonons, so the emission peaks at 2.10 eV. Of that relaxation, 0.35 eV is the correction for the cell's size, mostly for the ions' polarisation beyond it. The motion and its forces are only those within the cell. By the forces that set off that motion, the phonons' mean energy is 80 meV, and so the Huang–Rhys factor is 16. That makes the band 0.75 eV wide at half its height in the cold, and 0.79 eV at 300 K. The two states' parabolas cross 0.87 eV up, which is the classical barrier to capture without light. Any error in DD-RSH-CAM's gap passes into these energies. Stiff modes rule the phonons' mean energy, so the Huang–Rhys factor is a lower bound. This isn't the light of a transition within Ta's own d or f shells, which wasn't calculated. This hybrid's light, as it's calculated here, wasn't checked against measurement.", "Where Ta has a partly filled d or f shell, its levels are less sure, since its starting structures and spins come from semilocal functionals, and a hybrid too can misplace such a shell."]}, "run_times": ["HSE06 single point, with a search for lower states, in our DFT code, 2 runs (60 atoms): 100 to 219 s each on 8 vCPUs (AMD EPYC).", "HSE06 relaxation, with a search for lower states, in our DFT code, 3 runs (60 atoms): 163 to 1,010 s each on 8 vCPUs (AMD EPYC).", "HSE06 band edges of the host in our DFT code (5 atoms): 8 s on 16 vCPUs (AMD EPYC).", "HSE06 relaxation of the host's own cell in our DFT code (5 atoms): 14 s on 8 vCPUs (AMD EPYC).", "HSE06 band edges of the host in our DFT code (5 atoms): 40 s on 8 vCPUs (Intel Xeon).", "DD-RSH-CAM single point, with a search for lower states, in our DFT code, 2 runs (60 atoms): 165 to 339 s each on 8 vCPUs (AMD EPYC).", "DD-RSH-CAM relaxation, with a search for lower states, in our DFT code, 3 runs (60 atoms): 299 to 1,672 s each on 8 vCPUs (AMD EPYC, Intel Xeon).", "DD-RSH-CAM band edges of the host in our DFT code (5 atoms): 9 s on 16 vCPUs (AMD EPYC).", "DD-RSH-CAM relaxation of the host's own cell in our DFT code (5 atoms): 21 s on 8 vCPUs (AMD EPYC).", "DD-RSH-CAM band edges of the host in our DFT code (5 atoms): 21 s on 8 vCPUs (AMD EPYC).", "HSE06 single point of a reference in our DFT code, 2 runs (1 atoms): 19 to 27 s each on 8 vCPUs (AMD EPYC).", "r²SCAN single point, with a search for lower states, in our DFT code, 3 runs (60 atoms): 29 to 41 s each on 8 vCPUs (AMD EPYC).", "r²SCAN single point of a reference in our DFT code, 2 runs (1 atoms): 2 to 4 s each on 8 vCPUs (AMD EPYC)."]}